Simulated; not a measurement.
{"formula": "La4CeTh3N8", "space_group": "R-3m", "property": "electric field gradients and quadrupole couplings", "method": {"name": "r²SCAN", "program": "dft", "known_error": "In our tests on 74 crystals, none a known magnet or with a U, 83 quadrupole couplings lay typically 10% from the measured ones, but small ones can be far off, and in four salts with nearly degenerate d orbitals Fe's Mössbauer splittings were mostly 1.6 to 3 times too large."}, "notes": ["The gradients are for atoms at rest. Vzz is the tensor's principal value of largest size. A coupling is the size of eQVzz/h, for the isotope's tabulated quadrupole moment Q (Stone, IAEA, INDC(NDS)-0833, 2021). A site's number counts its element's sites in the structure's order.", "Spin–orbit coupling is left out, which can move the gradients at and beside Ce and Th. In our tests it moved some heavy elements' by next to nothing, and Bi's in Bi₂Se₃ by over half.", "We haven't compared a gradient at Th with measurement, so the known error doesn't cover it.", "The gradients are those of the magnetic state, whose order, uneven filling of the orbitals or slight distortion can give a site a gradient or an asymmetry that the structure's symmetry forbids. Where it makes a site's atoms differ, the largest is given. An NQR line leaves out the hyperfine field of that order, which would split it.", "The remaining notes are on the crystal's structure and ground state.", "r²SCAN leaves the 4f electron of trivalent Ce at the Fermi level, which can make an insulator a metal. A partly filled 4f shell has several states in r²SCAN, and a calculation can end in one that is up to 0.1 eV per atom above the lowest.", "r²SCAN can give a metal moments that are too large, or that the real one lacks, and can choose the wrong order."], "caution": "Some of these results are doubtful; see the notes after them.", "values": {"sites": {"La1": {"Vzz_1e21_V_per_m2": -6.86, "asymmetry": 0.0, "isotope": "139La", "quadrupole_coupling_size_MHz": 34.2, "highest_NQR_line_MHz": 7.32}, "La2": {"Vzz_1e21_V_per_m2": -6.03, "asymmetry": 0.28, "isotope": "139La", "quadrupole_coupling_size_MHz": 30.1, "highest_NQR_line_MHz": 6.39}, "Ce": {"Vzz_1e21_V_per_m2": null}, "Th": {"Vzz_1e21_V_per_m2": 17.0, "asymmetry": 0.18, "isotope": "229Th", "quadrupole_coupling_size_MHz": 1276, "highest_NQR_line_MHz": 380}, "N1": {"Vzz_1e21_V_per_m2": 0.21, "asymmetry": 0.0, "Vzz_axis": "along c", "isotope": "14N", "quadrupole_coupling_size_MHz": 0.102, "highest_NQR_line_MHz": 0.076}, "N2": {"Vzz_1e21_V_per_m2": 0.32, "asymmetry": 0.55, "Vzz_axis": "towards a neighbouring La", "isotope": "14N", "quadrupole_coupling_size_MHz": 0.158, "highest_NQR_line_MHz": 0.14}}}, "structure": {"cell": {"a": 7.379, "c": 18.148}, "sites": [["La", "3a", 0, 0, 0], ["La", "9e", 0.5, 0, 0], ["Ce", "3b", 0, 0, 0.5], ["Th", "9d", 0.5, 0, 0.5], ["N", "6c", 0, 0, 0.2423], ["N", "18h", 0.1644, 0.8356, 0.0903]], "relaxed_in": "r²SCAN", "starting_structure": "a calculated one from the Alexandria database"}, "ground_state": {"method": "r²SCAN", "program": "dft", "energy_above_hull_meV_per_atom": 0, "magnetic_order": "antiferromagnetic"}, "notes_on_the_results": {"notes": ["In 10²¹ V/m², Vzz comes out as +6.11 (asymmetry 0.00) at Ce. That isn't given as a value, since the f shell may be partly filled, and this calculation can't be relied on for which of its orbitals are filled.", "By Löwdin's projections, N1's p orbital along the axis of Vzz holds 1.37 electrons, and the two across it 1.38 each on average; N2's p orbital along the axis of Vzz holds 1.37 electrons, and the two across it 1.38 each on average. These counts move charge from anions to cations, so they compare only between sites with like neighbours, and to about 0.03 electron. In our tests an imbalance of under 0.2 electron followed the gradient poorly.", "At La1, La2 and Th, a coarser mesh of k-points may change the gradient by up to a quarter, or by 0.04 × 10²¹ V/m² where it is small."]}, "run_times": {"this_property": ["r²SCAN single point with electric field gradients, 2 runs (32 atoms, spin-polarised): 19 s (108 k-points) and 63 s (196 k-points) on 16 vCPUs (AMD EPYC).", "r²SCAN single point (32 atoms, 512 k-points, spin-polarised): 7.7 min on 16 vCPUs (Intel Xeon).", "Together these used 2.4 vCPU-hours."]}}